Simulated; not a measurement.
{"formula": "VOF3", "space_group": "P2_1/c", "property": "point defect", "of": {"defect": "interstitial O"}, "method": {"name": "r²SCAN+rVV10 supercell at one k-point, searched from several starting structures in PBEsol, corrected for its size, and set against HSE06's band edges", "program": "VASP 6.6.1, with our DFT code for the band edges and the permittivity, and pydefect 0.10.1 for the correction", "known_error": "This sort of defect wasn't checked systematically, but donors' levels deeper than 0.1 eV were 0.4 eV from measured ones on average, and anion vacancies' 0.6 eV; formation energies were 0.5 eV off for Schottky and Frenkel pairs, nearly all in halides, and a like calculation of neutral oxygen vacancies was 0.8 eV off."}, "notes": ["Charges from +4 to −2 were calculated, in a supercell of 80 atoms whose images lie 10.7 Å apart. There, at one mean-value k-point, away from Γ, VASP relaxed 33 defect structures with PBEsol, and then, with r²SCAN+rVV10, the best at each charge that the defect held. A relaxation stops, often at its first step in the second functional, once it is predicted to gain under 4 meV more in the first or 8 meV in the second, and that gain is counted. One that runs out of steps may have up to 50 meV left. The size correction (after Kumagai and Oba) uses a static permittivity of 3.7 to 6.4 by axis.", "Each charge's spin was chosen at a k-point that splits degenerate levels, and in PBEsol unless another came close there, so a higher one may be the true one. Only its likeliest places were calculated, so a lower one may have been missed. Only the nearest neighbours are listed, so longer bonds may be left out.", "The remaining notes are on the crystal's structure and ground state.", "In our tests on thirteen oxides of pentavalent V, the gap in r²SCAN was from 13% narrower than the measured one to 30% wider, and more often wider."], "caution": "Some of these results are doubtful; see the notes after them.", "values": {"stable_charges": null, "transition_levels": null, "formation_energy_with_fermi_level_at_valence_band_top_eV": null, "formation_energy_with_fermi_level_in_mid_gap_eV": null}, "structure": {"cell": {"a": 5.483, "b": 4.991, "c": 9.255, "beta": 91.19}, "sites": [["V", "4e", 0.1746, 0.0836, 0.3758], ["O", "4e", 0.3029, 0.1664, 0.9406], ["F", "4e", 0.0478, 0.2066, 0.2102], ["F", "4e", 0.1537, 0.6365, 0.0458], ["F", "4e", 0.4105, 0.6105, 0.8146]], "relaxed_in": "r²SCAN+rVV10", "starting_structure": "a measured one from the Crystallography Open Database"}, "ground_state": {"method": "r²SCAN+rVV10", "program": "our DFT code", "energy_above_hull_meV_per_atom": 0, "magnetic_order": "none"}, "notes_on_the_results": {"notes": ["The band edges are HSE06's, by our DFT code, 5.4 eV apart. Aligned by the mean electrostatic potential, HSE06's valence-band top lies 0.89 eV below r²SCAN+rVV10's, and its conduction-band bottom 0.77 eV above r²SCAN+rVV10's, whose gap is 3.74 eV with the supercell's settings. Unless it is said below, a deep level stays put while those edges move, so its depth changes by that edge's shift.", "The defect's levels aren't settled, since at a charge of +4 and −2 a run didn't finish or didn't settle.", "The study goes on without counting those runs of the defect, so none of the numbers below is settled. That leaves no calculated state at a charge of −2, though one there may be stable. It may lie far lower, so any formation energy below may be far too high, and any charge beyond those that were calculated is a guess. As the Fermi level rises through the gap, the defect's charge goes from +3 to +2, then +1, then 0. (+3/+2) lies 0.44 eV above the valence-band top and 4.96 eV below the conduction-band bottom. (+2/+1) lies 1.23 eV above the valence-band top and 4.17 eV below the conduction-band bottom. (+1/0) lies 2.69 eV above the valence-band top and 2.70 eV below the conduction-band bottom.", "At a charge of 0, it has 1 O at 1.39 Å. At a charge of +1, with one unpaired electron and 84% of the atoms' spin on two O, it has 1 O at 1.29 Å. At a charge of +2, with two unpaired electrons and 85% of the atoms' spin on two O, it has 1 O at 1.22 Å. At a charge of +3, with one unpaired electron and 85% of the atoms' spin on two O, it has 1 O at 1.19 Å, and one O atom has moved 0.7 Å towards it.", "Formation energy, not settled: 2.22 eV with the Fermi level in mid-gap (−2.15 eV at the valence-band top and 2.22 eV at the conduction-band bottom), with a chemical potential, counted from the element at 0 K, of −1.05 eV for O, in equilibrium with solid VF₄ and solid VOF₂ from our own calculations. By these energies the crystal can't form from F₂ and O₂ at 1000 K and 1 bar (−1.09 eV for F and −1.10 eV for O), so the growth that needs the least of those gases is taken, whether or not it is the best. Where the energy is below zero, the defect would form until it had moved the Fermi level.", "At a charge of +1 the defect can capture an electron from the conduction-band bottom, which frees 2.70 eV. Its luminescence isn't settled, since its levels aren't, so these numbers are only for information. The atoms then move, by 2.7 amu^½ Å in mass-weighted distance, and give 1.17 eV to phonons, so the emission peaks at 1.53 eV. Of that relaxation, 0.30 eV is the correction for the cell's size, mostly for the ions' polarisation beyond it. The motion and its forces are only those within the cell. By the forces that set off that motion, the phonons' mean energy is 67 meV, and so the Huang–Rhys factor is 18. That makes the band 0.66 eV wide at half its height in the cold, and 0.71 eV at 300 K. The two states' parabolas cross 0.50 eV up, which is the classical barrier to capture without light. Any error in HSE06's gap passes into these energies.", "At a charge of +4, +2 and −2 at least one starting structure didn't settle, or rearranged the whole cell, and is left out."]}, "run_times": {"this_property": ["Our DFT code, r²SCAN single point (20 atoms, 36 k-points): 10 s on 4 vCPUs (AMD EPYC).", "Our DFT code, r²SCAN single point (20 atoms, 150 k-points): 8 s on 16 vCPUs (AMD EPYC).", "Our DFT code, r²SCAN single point with band energies, 2 runs (20 atoms, 36 k-points): 7 s (bands at 46 k-points) and 9 s (bands at 93 k-points) on 16 vCPUs (AMD EPYC).", "Our DFT code, r²SCAN single point with band energies (20 atoms, 72 k-points, bands at 4 k-points): 16 s on 4 vCPUs (AMD EPYC).", "Our DFT code, HSE06 single point with band energies (20 atoms, 24 k-points, bands at 5 k-points): 71 s on 16 vCPUs (AMD EPYC).", "Our DFT code, r²SCAN DFPT Γ-point phonons, permittivity and Born charges with their ground state (20 atoms, 36 k-points, further k-points of its own for the field's response): 46 s on 16 vCPUs (AMD EPYC).", "pydefect, finite-size charge corrections, 26 runs: 2 to 4 s each on 4 vCPUs (AMD EPYC), summing to 72 s.", "Its runs, timed or not, include those on the perfect crystal, and any on an element, but not those behind its hull of competing phases."]}}